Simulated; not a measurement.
{"formula": "HfZr2Pd4As4", "space_group": "Pm", "property": "Seebeck coefficient against doping and temperature", "of": {"carriers": "holes"}, "method": {"name": "Boltzmann equation at a constant relaxation time, on HSE06's bands with spin–orbit coupling, as our own script fitted them to its levels and r²SCAN's", "program": "The DFT code and BoltzTraP2 26.3.1", "known_error": "In our tests on five undoped semimetals at 300 K, it had the wrong sign in two, and missed the measured coefficients by 8 to 79 μV/K, while it gave another, Fe₂VAl, a false gap of about 1 eV. In later tests with the DFT code on ScAs and WSi₂, whose bands overlap by over 1 eV, it had the right signs, and missed their small coefficients by up to 7 μV/K. Our only test on a doped crystal whose bands overlap by over 0.1 eV in r²SCAN was Cu₃SbSe₄, which is really a semiconductor, and there it missed measured coefficients by up to 370 μV/K."}, "notes": ["BoltzTraP2 interpolated the bands from 736 k-points that symmetry leaves distinct, and misses further points near the edges by about 3 meV.", "Each mass is that of one parabolic band with as many holes and the same conductivity or Seebeck coefficient. Those are of the holes alone, and count the undoped crystal's own among them.", "The values without an axis are for grains of all orientations side by side. In so low a symmetry the axes are the conductivity's principal ones, which are found anew at each doping and temperature.", "While one sign of carrier conducts, the coefficient depends on how the relaxation time changes with energy, and not on its length. The second set of values has scattering in proportion to the density of states, which in doped crystals missed measurements by more, nearly always falling short, and sometimes had the wrong sign. Among undoped semimetals it had the measured sign in CoSi, NbP, NbAs, TaAs and ScAs, but on r²SCAN's bands not in Fe₂VAl.", "Doping only moves the Fermi level in the static crystal's bands, which is crude at 10²¹ per cm³. Phonon drag and polarons are left out, and whether the crystal can be so doped or so heated isn't calculated."], "caution": "Some of these results are doubtful; see the notes after them.", "values": {"net_doping_per_cm3": [1e+18, 1e+19, 1e+20, 1e+21], "seebeck_coefficient_microvolt_per_K": {"300 K": [-4, -4, -1, 23], "600 K": [-2, -2, 4, 33], "900 K": [2, 2, 8, 37]}, "seebeck_coefficient_with_scattering_by_density_of_states_microvolt_per_K": {"300 K": [2, 2, 5, -8], "600 K": [5, 5, 6, -3], "900 K": [7, 7, 7, 0]}, "seebeck_coefficient_by_axis_microvolt_per_K": {"best conducting": {"300 K": [-3, -3, -1, 36], "600 K": [0, 1, 7, 50], "900 K": [10, 11, 18, 55]}, "second": {"300 K": [-2, -1, 4, 8], "600 K": [-2, -1, 6, 13], "900 K": [-5, -4, 2, 18]}, "third": {"300 K": [-10, -10, -8, 17], "600 K": [-9, -9, -6, 22], "900 K": [-6, -6, -4, 19]}}, "conductivity_over_relaxation_time_1e18_per_ohm_m_s": {"300 K": [24, 24, 24, 39], "600 K": [25, 25, 25, 37], "900 K": [28, 28, 28, 36]}, "conductivity_over_relaxation_time_by_axis_1e18_per_ohm_m_s": {"best conducting": {"300 K": [32, 32, 32, 57], "600 K": [34, 34, 34, 55], "900 K": [37, 37, 37, 55]}, "second": {"300 K": [27, 27, 27, 41], "600 K": [29, 29, 29, 38], "900 K": [31, 31, 31, 36]}, "third": {"300 K": [13, 13, 12, 19], "600 K": [14, 14, 14, 18], "900 K": [15, 15, 15, 17]}}, "undoped_seebeck_coefficient_microvolt_per_K": {"300 K": -4, "600 K": -2, "900 K": 2}, "undoped_seebeck_coefficient_with_scattering_by_density_of_states_microvolt_per_K": {"300 K": 2, "600 K": 5, "900 K": 7}, "undoped_seebeck_coefficient_by_axis_microvolt_per_K": {"best conducting": {"300 K": -4, "600 K": 0, "900 K": 10}, "second": {"300 K": -2, "600 K": -2, "900 K": -5}, "third": {"300 K": -10, "600 K": -9, "900 K": -6}}, "undoped_conductivity_over_relaxation_time_1e18_per_ohm_m_s": {"300 K": 24, "600 K": 25, "900 K": 28}, "undoped_conductivity_over_relaxation_time_by_axis_1e18_per_ohm_m_s": {"best conducting": {"300 K": 32, "600 K": 34, "900 K": 37}, "second": {"300 K": 27, "600 K": 29, "900 K": 31}, "third": {"300 K": 13, "600 K": 14, "900 K": 15}}, "undoped_carriers_of_each_sign_per_cm3": {"300 K": 2.3e+20, "600 K": 2.6e+20, "900 K": 3.3e+20}, "fermi_level_below_the_valence_band_top_eV": {"300 K": [0.3, 0.3, 0.32, 0.53], "600 K": [0.3, 0.3, 0.32, 0.52], "900 K": [0.3, 0.3, 0.32, 0.51]}, "conductivity_mass_in_electron_masses": {"300 K": [0.49, 0.49, 0.51, 0.73], "600 K": [0.52, 0.52, 0.54, 0.79], "900 K": [0.59, 0.59, 0.61, 0.86]}, "seebeck_mass_in_electron_masses": {"300 K": [0.47, 0.47, 0.51, 0.78], "600 K": [0.53, 0.53, 0.56, 0.68], "900 K": [0.58, 0.58, 0.59, 0.64]}, "highest_power_factor_over_relaxation_time_1e10_W_per_m_K2_s": {"300 K": 2.6, "600 K": 4.3, "900 K": 4.9}, "doping_at_that_power_factor_per_cm3": {"300 K": 8e+20, "600 K": 9e+20, "900 K": 1e+21}, "seebeck_coefficient_at_that_power_factor_microvolt_per_K": {"300 K": 28, "600 K": 35, "900 K": 37}, "overlap_of_these_bands_eV": 0.45}, "structure": {"cell": {"a": 6.624, "b": 3.918, "c": 7.692, "beta": 90.29}, "sites": [["Hf", "1a", 0, 0, 0], ["Zr", "1a", 0.4944, 0, 0.1327], ["Zr", "1b", 0.9215, 0.5, 0.6223], ["Pd", "1a", 0.0881, 0, 0.3727], ["Pd", "1a", 0.6015, 0, 0.7507], ["Pd", "1b", 0.3051, 0.5, 0.8722], ["Pd", "1b", 0.8208, 0.5, 0.2507], ["As", "1a", 0.2048, 0, 0.6858], ["As", "1a", 0.6832, 0, 0.4371], ["As", "1b", 0.2207, 0.5, 0.1952], ["As", "1b", 0.7124, 0.5, 0.9374]], "relaxed_in": "r²SCAN", "starting_structure": "a calculated one from the Open Quantum Materials Database"}, "ground_state": {"method": "r²SCAN", "program": "dft", "energy_above_hull_meV_per_atom": 0, "magnetic_order": "none"}, "notes_on_the_results": {"notes": ["The bands are r²SCAN's, corrected by a fit to HSE06's own levels at 66 k-points. Near the edges the fit misses a point that is left out of it by about 12 meV, on average.", "The bands have an overlap of 0.45 eV, against an overlap of 0.34 eV in r²SCAN with spin–orbit coupling. A narrow gap or an overlap can change much with the method, and these results with it. HSE06 was made self-consistent on a thin k-mesh, which can widen a narrow gap by about 0.05 eV.", "Within 0.3 eV of their top, the valence bands have maxima at the zone-boundary point k = (0.5, 0, 0) (one valley). Here k is in the reciprocal axes of the conventional cell. Valleys with a barrier of under 15 meV between them count as one.", "If the real crystal has a gap, even HSE06 may leave it too narrow or closed, since the structure was relaxed without one, which can move the bonds that set it.", "The undoped crystal's own electrons and holes change the coefficient by 10 μV/K or more up to 10²⁰ per cm³ at 300 K, up to 10²⁰ at 600 K and up to 10²¹ at 900 K, and the second set's often at heavier doping and lower temperature too. Those values, of which some even have their sign reversed, hang on the overlap, and on giving electrons and holes the same relaxation time.", "The undoped values hang on the overlap, and the coefficient above all on the assumption that electrons and holes have the same relaxation time. At 300 and 600 K the two sets disagree even in its sign, so the bands alone don't settle it.", "The highest power factor is sought among the dopings of 10¹⁷ to 10²¹ per cm³ that give the coefficient the carriers' own sign, and leave the Fermi level within 0.5 eV of the overlap. At 900 K it is still rising at one of those limits. At 300, 600 and 900 K its coefficient is under 100 μV/K in size, so the carriers' own conduction of heat would leave a poor thermoelectric."]}, "run_times": {"this_property": ["r²SCAN+SOC single point with band energies, 14 runs (11 atoms, 270 k-points): from 56 s (bands at 82 k-points) to 3.7 min (bands at 81 k-points) on 16 vCPUs, summing to 26 min.", "Gaussian-process model of a hybrid's correction to the bands, 5 runs: 3 to 6 s each on 4 vCPUs (AMD EPYC), summing to 23 s.", "HSE06+SOC single point with band energies, 8 runs (11 atoms, 30 k-points, light settings): from 1.9 min to 5.2 min (both of those: bands at 6 k-points) on 32 vCPUs (Intel Xeon), summing to 27 min.", "BoltzTraP2, band interpolation and Boltzmann transport (11 atoms, 18 bands, 736 irreducible k-points): 50 s on 4 vCPUs (AMD EPYC).", "BoltzTraP2, band interpolation and search for valleys (11 atoms, 18 bands, 736 irreducible k-points): 34 s on 4 vCPUs (AMD EPYC).", "Together these used 21 vCPU-hours."]}}